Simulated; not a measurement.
{"reaction": "[MoOCl₂(H₂O)₃] + H⁺ + e⁻ ⇌ [MoCl₂(OH)(H₂O)₃]", "what": "Reduction of Mo(IV) with 2 × chloride, at a net charge of 0, to Mo(III), with a proton for each electron", "ligand": {"name": "chloride", "as_a_neutral_molecule": "HCl", "SMILES_without_its_movable_protons,_and_with_its_donors_numbered": "[Cl-:1]"}, "about": "An equilibrium in water at 25 °C and infinite dilution, of the sort that decides what wet etches, cleans and polishes dissolve and keep in solution. A complex here has one central atom, and is given in its lowest form found, with whatever number of bound waters that has. Ions and ligands are crossed to fill series, so many of these species would really precipitate, polymerise or react further, or form too slowly to be seen, and none of that is considered.", "series": ["Reduction of M(IV) with 2 × chloride, at a net charge of 0, to M(III), with a proton for each electron", "Reduction of Mo(IV) with 2 × L, at a net charge of 0, to Mo(III), with a proton for each electron", "Reduction of Mo(IV) with n × chloride, at a net charge of 0, to Mo(III), with a proton for each electron", "Reduction of Mo(IV) with 2 × chloride, at a net charge of q, to Mo(III), with a proton for each electron"], "method": {"solvent": "There are two models of the water, both inside a continuum. The fuller one gives each solute 12 explicit outer waters, beyond any that are bound to its centre. The other has no outer waters. The continuum has no hydrogen bonds, and hydrates small or highly charged ions too weakly, so without outer waters a reaction that neutralises charge is often too favourable by many powers of ten.", "structures": "The learned potential OrbMol-v2, with a cheap continuum and corrections from DFT, searched the number of bound waters, the donors, the protons' places, the shape and the conformation. The lowest forms were then relaxed in B3LYP-D4 by PySCF, in C-PCM water with SMD's radii, with def2-SVP on H to F, def2-TZVP on heavier atoms (less the main groups' f functions), and diffuse functions on N, chalcogens and halogens. They were ranked by their free energy in ωB97M-V, the main method, less 8 kJ/mol for each bound water, which is our estimate of its gain from outer waters. The lowest was given outer waters, as were any close second and any likely form with one or two more bound waters, which may last only among outer ones. The lowest of those was then taken, by that method and the potential's vibrations, or by DFT's own where those were in doubt. It's used in every method. The model with no outer waters uses the form from which that cluster was begun, which needn't be its own lowest. Except under its clusters, a species is described below as it is with no outer waters.", "outer_waters": "The learned potential searched about 250 arrangements of the outer waters on that form, and B3LYP-D4 relaxed the whole of the likeliest cluster in which the solute keeps its protons and ligands. Its vibrations are from one-sided differences of DFT's forces, less the potential's estimate of their anharmonic error. A solute X has the chemical potential of X(H₂O)₁₂, less that of (H₂O)₁₂ at a twelfth of the liquid's concentration. One minimum so stands for the liquid's many arrangements. Bound waters may come off as it relaxes, which leaves more than 12 outer ones, and those further ones are subtracted at water's own chemical potential. The solute's conformation isn't searched again among the waters, so it may keep an inner hydrogen bond that they would really open. A free ligand, or an ion with only water's ligands, usually has the mean of two or three independent searches. Any CCSD(T) value with outer waters is ωB97M-V's, plus what CCSD(T) changes in the reaction without them, in which each proton is for this counted as H₃O⁺ less H₂O. There is none if a species has another form among the waters.", "free_energies": "All methods share the terms for nuclear motion: a rigid rotor with B3LYP-D4's unscaled harmonic vibrations, from differences of its forces, with Grimme's free-rotor entropy for modes under about 100 cm⁻¹. Small imaginary wavenumbers, which waters' nearly free turns often give, count as real. The terms include the spin's multiplicity and the symmetry number, which for a complex and its clusters is that of its donors on the nearest ideal polyhedron, halved if it's chiral and its ligand isn't. A linear complex has the whole molecule's, if that is larger. Other forms, conformers and orbital degeneracy aren't counted. Solutes are at 1 mol/L, and water is the pure liquid.", "stand_ins": "So it searched again, with a closed-shell element standing in for the centre, for the outer waters of [MoOCl₂(H₂O)₃], and for the outer waters of [MoCl₂(OH)(H₂O)₃]. DFT relaxed both results with the real element, and the second was taken if it was clearly lower or a new form.", "energies": "Final energies are single points by PySCF, in the def2-TZVPD basis with density fitting, in SMD's continuum of water at 25 °C, with SMD18's radii for Br and I and at least 2 Å for each metal. Elements past Kr have def2's scalar-relativistic core potentials, and there is no other relativity, no spin–orbit coupling and no counterpoise correction. The second continuum is C-PCM, with 1.2 times the van der Waals radii (1.32 Å for H, and at least 2.4 Å for metals) and no surface tensions. The values in a vacuum are on the same structures. There most ions with two or more negative charges don't bind their last electrons, which only the basis holds in. Open shells are unrestricted. Several fillings of the centre's open shell were tried where its levels lie close.", "water": "With outer waters, a water molecule's chemical potential is the step from (H₂O)₁₂ to (H₂O)₁₃, by the means of about 16 searches of each. Without them, it's that of one molecule in the continuum, at 55.34 mol/L.", "electrons": "The electron is at the standard hydrogen electrode, with H₂ gas at 1 bar calculated in the same method.", "properties": "Charges, spins and Wiberg's bond orders are of ωB97M-V's orbitals in SMD, in intrinsic atomic orbitals that are built on the free atoms' Hartree–Fock orbitals. The frontier levels are that calculation's too, where the lowest empty one is often a diffuse state, and the dipole is about the centre of mass.", "tests": "Of 464 species that were searched again with twice the starts, 13 came out over 14 kJ/mol lower with outer waters, which is 2.5 powers of ten in a constant, and 13 as much higher. The largest fall was 25 kJ/mol. Of 925 searches of outer waters on ions that had several, 1 ended over 25 kJ/mol above their middle one, or the lower of two. Such a stray is left out, but wouldn't be noticed in a complex with a ligand, which nearly always has only one. In 189 reactions with no outer waters, ωB97M-V/def2-QZVPPD was 2.9 kJ/mol from the main method on average (4.2% of their free energies' mean size). In 189 reactions with no outer waters, ωB97M-V by Psi4 was 0.9 kJ/mol from the main method on average (1.3% of their free energies' mean size).", "runs": "The runs below include those on rival forms, whose warnings needn't apply to the forms that are used."}, "results": [{"model": "with 12 outer waters", "equation": "[MoOCl₂(H₂O)₃] + H⁺ + e⁻ ⇌ [MoCl₂(OH)(H₂O)₃]", "known_error": "Against 76 potentials that were measured, or follow from measured constants, ωB97M-V's values with 12 outer waters were 0.20 V off on average (34% of their mean size), with a mean error of +0.12. The other methods' average misses were: PBE0-D3(BJ) 0.19, r²SCAN-D4 0.31, CCSD(T) 0.08 (on 12). Between like-charged cases that differ only in the ion or the ligand, the 104 changes were off by 35% of their measured mean size, and 96% of the 83 of 0.2 V or more had the right sign. Within one oxidation state, the 46 changes were off by 14% of their measured mean size, and 100% of the 35 of 0.2 V or more had the right sign. The check of ωB97M-V, whose marks were 0.3 V, 50% and 85%, was passed. For the 4 with this case's charges, the mean error was +0.08. For the 6 with this ligand, the mean error was +0.02, with a standard deviation of 0.19. Too few have this ion to give an error for those.", "scatter": "Independent searches of one solute's outer waters scatter by about 6 kJ/mol, which here is a standard deviation of about 0.08 in the value.", "standard potential against the hydrogen electrode, in V": {"ωB97M-V": 0.22, "PBE0-D3(BJ)": 0.35, "r²SCAN-D4": 0.21}, "agreement": "The 3 methods agree in sign, and span 0.14, or 64% of ωB97M-V's value. They share the structures and the model of the water, whose errors aren't in that spread."}, {"model": "with no outer waters", "equation": "[MoOCl₂(H₂O)₃] + H⁺ + e⁻ ⇌ [MoCl₂(OH)(H₂O)₃]", "known_error": "Against 76 potentials that were measured, or follow from measured constants, ωB97M-V's values with no outer waters were 0.47 V off on average (83% of their mean size), with a mean error of +0.43. The other methods' average misses were: PBE0-D3(BJ) 0.36, r²SCAN-D4 0.27, LC-ωPBE-D3(BJ) 0.44, CCSD(T) 0.29 (on 12). Between like-charged cases that differ only in the ion or the ligand, the 104 changes were off by 29% of their measured mean size, and 99% of the 83 of 0.2 V or more had the right sign. Within one oxidation state, the 46 changes were off by 18% of their measured mean size, and 100% of the 35 of 0.2 V or more had the right sign. The check of ωB97M-V, whose marks were 0.3 V, 50% and 85%, was missed. For the 4 with this case's charges, the mean error was +0.25. For the 6 with this ligand, the mean error was +0.51, with a standard deviation of 0.38. Too few have this ion to give an error for those.", "standard potential against the hydrogen electrode, in V": {"ωB97M-V": 0.03, "PBE0-D3(BJ)": 0.13, "r²SCAN-D4": 0.01, "LC-ωPBE-D3(BJ)": 0.28}, "agreement": "The 4 methods agree in sign, and span 0.27. They share the structures and the model of the water, whose errors aren't in that spread.", "in_another_continuum": {"ωB97M-V in C-PCM": -0.05}}], "change_per_unit_of_pH_V": -0.059, "free_energy's_parts_kJ_per_mol, with H₂ as the reductant": {"ωB97M-V energy in a vacuum": 17.8, "ωB97M-V SMD solvation": -38.8, "B3LYP-D4 nuclear motion, with spin and symmetry": 17.7, "total with no outer waters": -3.3, "ωB97M-V change to the model with outer waters": -18.0, "total with 12 outer waters": -21.3}, "species": [{"species": "[MoOCl₂(H₂O)₃]", "spin": "singlet", "spins_tried": ["triplet", "singlet"], "coordination_number": 6, "shape": "distorted octahedral", "opposite_each_other": ["Cl and Cl", "H₂O and H₂O", "H₂O and O"], "bonds_to_the_centre": [{"donor": "Cl", "B3LYP-D4_lengths_Å": [2.454, 2.455], "ωB97M-V_bond_orders": [0.5, 0.5]}, {"donor": "O", "B3LYP-D4_lengths_Å": [1.676], "ωB97M-V_bond_orders": [2.01]}, {"donor": "H₂O", "B3LYP-D4_lengths_Å": [2.125, 2.128, 2.405], "ωB97M-V_bond_orders": [0.36, 0.35, 0.17]}], "ωB97M-V_charges_e": {"Mo": 1.27, "Cl, on average": -0.62, "O": -0.55, "H₂O, on average": 0.17}, "most_positive_proton": {"on": "O", "ωB97M-V_charge_e": 0.44, "B3LYP-D4_bond_length_Å": 0.973}, "ωB97M-V_levels_eV": {"highest filled": -7.676, "lowest empty": 0.523}, "ωB97M-V_dipole_D": 9.25, "ωB97M-V_SMD_solvation_energy_kJ_per_mol": -136.9, "B3LYP-D4_zero_point_energy_kJ_per_mol": 209.0, "symmetry_number": 2, "searched": {"relaxations by the learned potential": 264, "constitutions ranked by DFT": 21, "forms that DFT began to relax": 14}, "other_forms": [{"form": "[MoCl₂(OH)₂(H₂O)₂]", "spin": "triplet", "shape": "octahedral", "donors": {"Cl": 2, "OH": 2, "H₂O": 2}, "free_energy_above_it_with_no_outer_waters_kJ_per_mol": {"ωB97M-V": 4.7, "PBE0-D3(BJ)": -17.3, "r²SCAN-D4": -32.8, "LC-ωPBE-D3(BJ)": -14.1}}, {"form": "[MoOCl₂(H₂O)₂]", "spin": "singlet", "shape": "trigonal bipyramidal", "donors": {"Cl": 2, "O": 1, "H₂O": 2}, "free_energy_above_it_with_no_outer_waters_kJ_per_mol": {"ωB97M-V": 7.1, "PBE0-D3(BJ)": -0.3, "r²SCAN-D4": 3.9, "LC-ωPBE-D3(BJ)": 4.6}}], "B3LYP-D4_harmonic_wavenumbers_cm⁻¹": "80 97 111 127 146 151 172 205 212 221 228 268 281 293 305 321 331 356 416 423 540 656 709 991 1566 1580 1586 3710 3712 3748 3786 3786 3829", "B3LYP-D4_atoms_Å": "Mo 0.000 0.000 0.000; Cl 2.006 -0.986 -1.016; Cl -1.482 0.665 1.840; O -0.859 0.520 -1.341; O -0.796 -1.963 0.168; O 1.226 -0.745 1.930; O 1.128 1.769 0.356; H -0.272 -2.754 -0.048; H -1.413 -2.201 0.881; H 2.191 -0.809 1.839; H 1.063 -0.274 2.763; H 2.082 1.814 0.173; H 0.946 2.342 1.121", "forms_compared_with_outer_waters": {"about": "Each is from its own search, and as DFT left it. Their free energies are by ωB97M-V and the learned potential's vibrations, and are unsure by about 10 kJ/mol. ", "forms": [{"form": "[MoOCl₂(H₂O)₃]", "spin": "singlet", "shape": "octahedral", "donors": {"Cl": 2, "O": 1, "H₂O": 3}, "free_energy_kJ_per_mol": 0}, {"form": "[MoCl₂(OH)₂(H₂O)₂]", "spin": "triplet", "shape": "octahedral", "donors": {"Cl": 2, "OH": 2, "H₂O": 2}, "free_energy_kJ_per_mol": 14}]}, "its_clusters_with_outer_waters": [{"hydrogen_bonds_given_to_the_outer_waters": 6, "hydrogen_bonds_taken_from_them": 6, "ωB97M-V_charge_on_them_e": 0.26, "B3LYP-D4_bonds_to_the_centre_Å": {"Cl": [2.505, 2.513], "O": [1.68], "H₂O": [2.111, 2.118, 2.353]}, "ωB97M-V_chemical_potential_less_that_with_no_outer_waters_kJ_per_mol": -22.6}], "the_first_cluster's_B3LYP-D4_atoms_Å": "Mo 0.000 0.000 0.000; Cl 2.327 -0.794 -0.478; Cl -2.232 0.626 0.970; O -0.284 0.605 -1.541; O -0.745 -1.968 -0.244; O 0.456 -0.881 2.134; O 0.807 1.700 0.957; H -0.175 -2.780 -0.285; H -1.571 -2.227 0.256; H 0.408 -1.873 2.209; H -0.130 -0.553 2.864; H 1.720 1.756 1.344; H 0.217 2.290 1.514; O 2.304 2.593 4.913; H 2.812 2.020 5.507; H 2.641 2.386 4.009; O 3.115 1.912 2.351; H 3.328 0.958 2.493; H 3.912 2.312 1.970; O 0.563 -4.310 -0.118; H 1.556 -4.284 -0.123; H 0.293 -5.071 -0.653; O 3.207 -3.859 0.137; H 3.060 -2.921 -0.097; H 3.287 -3.849 1.118; O -1.920 -2.940 3.726; H -2.274 -3.589 4.352; H -1.043 -3.286 3.429; O -2.956 -2.496 1.180; H -3.190 -1.551 1.220; H -2.668 -2.710 2.098; O -0.425 2.247 4.899; H -0.662 1.310 4.750; H 0.561 2.279 4.944; O 0.433 -3.561 2.538; H 1.371 -3.685 2.810; H 0.366 -3.975 1.648; O -0.841 3.209 2.385; H -0.724 2.901 3.324; H -1.650 2.760 2.082; O 3.182 -0.820 2.605; H 2.195 -0.785 2.608; H 3.366 -0.912 1.651; O -1.423 -0.244 3.991; H -1.679 -1.194 4.069; H -1.994 0.108 3.284; O 3.166 -3.577 2.934; H 3.309 -2.603 2.981; H 3.736 -3.972 3.612"}, {"species": "[MoCl₂(OH)(H₂O)₃]", "spin": "quartet", "spins_tried": ["quartet"], "ωB97M-V_⟨S²⟩": 3.761, "coordination_number": 6, "shape": "octahedral", "opposite_each_other": ["Cl and Cl", "H₂O and H₂O", "H₂O and OH"], "bonds_to_the_centre": [{"donor": "Cl", "B3LYP-D4_lengths_Å": [2.451, 2.458], "ωB97M-V_bond_orders": [0.53, 0.53]}, {"donor": "OH", "B3LYP-D4_lengths_Å": [2.017], "ωB97M-V_bond_orders": [0.67]}, {"donor": "H₂O", "B3LYP-D4_lengths_Å": [2.181, 2.189, 2.245], "ωB97M-V_bond_orders": [0.33, 0.32, 0.26]}], "ωB97M-V_charges_e": {"Mo": 1.3, "Cl, on average": -0.63, "H₂O, on average": 0.18, "OH": -0.58}, "ωB97M-V_spin_on_the_centre": 2.8, "most_positive_proton": {"on": "O", "ωB97M-V_charge_e": 0.442, "B3LYP-D4_bond_length_Å": 0.973}, "ωB97M-V_levels_eV": {"highest filled": -8.005, "lowest empty": 0.485}, "ωB97M-V_dipole_D": 10.51, "ωB97M-V_SMD_solvation_energy_kJ_per_mol": -175.7, "B3LYP-D4_zero_point_energy_kJ_per_mol": 233.0, "symmetry_number": 2, "searched": {"relaxations by the learned potential": 132, "constitutions ranked by DFT": 5, "forms that DFT began to relax": 8}, "B3LYP-D4_harmonic_wavenumbers_cm⁻¹": "93i 79 94 95 103 117 121 128 153 157 170 183 208 261 288 330 367 371 401 447 508 532 598 658 676 736 1575 1581 1582 3721 3724 3729 3778 3793 3796 3804", "B3LYP-D4_atoms_Å": "Mo 0.000 0.000 0.000; Cl 1.952 1.458 0.269; Cl -1.937 -1.513 -0.004; O -0.694 0.697 2.018; O 1.153 -1.617 0.921; O 0.554 -0.555 -1.858; O -1.179 1.615 -0.871; H -1.216 0.076 2.554; H -0.022 1.065 2.616; H 1.855 -1.359 1.542; H 0.637 -2.307 1.372; H 1.390 -0.149 -2.137; H -0.867 1.947 -1.731; H -1.318 2.399 -0.314", "its_clusters_with_outer_waters": [{"hydrogen_bonds_given_to_the_outer_waters": 6, "hydrogen_bonds_taken_from_them": 5, "ωB97M-V_charge_on_them_e": 0.17, "B3LYP-D4_bonds_to_the_centre_Å": {"Cl": [2.472, 2.478], "OH": [2.074], "H₂O": [2.14, 2.157, 2.202]}, "ωB97M-V_chemical_potential_less_that_with_no_outer_waters_kJ_per_mol": -40.6}], "the_first_cluster's_B3LYP-D4_atoms_Å": "Mo 0.000 0.000 0.000; Cl 2.131 1.055 -0.674; Cl -2.119 -1.079 0.697; O -0.168 1.570 1.535; O 0.987 -1.171 1.495; O 0.213 -1.414 -1.502; O -1.072 1.249 -1.394; H -0.837 1.459 2.263; H 0.691 1.800 1.995; H 1.843 -0.900 1.925; H 0.921 -2.166 1.520; H 0.648 -1.029 -2.279; H -1.756 0.813 -1.980; H -1.508 2.027 -0.948; O 0.878 -3.828 1.486; H -0.038 -4.146 1.501; H 1.163 -3.892 0.539; O -2.025 -2.492 -2.436; H -2.535 -2.730 -1.646; H -1.167 -2.123 -2.067; O 2.134 2.114 2.770; H 2.001 2.339 3.703; H 2.606 1.247 2.778; O 3.235 -0.416 2.723; H 4.022 -0.740 2.203; H 3.310 -0.824 3.599; O -1.980 1.307 3.515; H -1.848 0.360 3.773; H -1.779 1.834 4.303; O -3.923 2.235 1.745; H -4.485 2.882 2.197; H -3.320 1.889 2.442; O -2.817 0.052 -3.022; H -2.634 -0.909 -2.852; H -3.734 0.192 -2.741; O -1.508 -1.372 3.792; H -1.634 -1.456 2.822; H -0.553 -1.489 3.918; O 3.835 -1.657 -1.097; H 3.174 -2.387 -1.084; H 3.293 -0.842 -1.045; O -1.944 3.288 0.113; H -1.193 3.026 0.681; H -2.726 2.979 0.632; O 5.253 -1.314 1.191; H 5.601 -2.163 1.503; H 4.768 -1.522 0.349; O 1.734 -3.496 -1.044; H 1.635 -4.135 -1.765; H 1.106 -2.732 -1.254"}], "run_times": ["a search by a learned potential (OrbMol-v2, with a cheap continuum), with single points and forces by B3LYP-D4 in C-PCM water in PySCF, 3 runs (14 to 16 atoms): 192 to 331 s each on 8 vCPUs (AMD EPYC).", "relaxation of the likeliest forms by B3LYP-D4 in C-PCM water, in PySCF, 4 runs (13 to 14 atoms): 178 to 577 s each on 8 vCPUs (AMD EPYC).", "a search by a learned potential (OrbMol-v2, with a cheap continuum), with single points by B3LYP-D4 in C-PCM water in PySCF (3 atoms): 18 s on 8 vCPUs (AMD EPYC).", "relaxation of the likeliest forms by B3LYP-D4 in C-PCM water, in PySCF (3 atoms): 17 s on 4 vCPUs (AMD EPYC).", "vibrations by B3LYP-D4 in C-PCM water, in PySCF, 3 runs (2 to 10 atoms): 5 to 244 s each on 4 vCPUs (AMD EPYC).", "def2-TZVPD single points in PySCF, in four functionals in SMD water, and in ωB97M-V also in C-PCM and a vacuum, 14 runs (2 to 14 atoms): 5 to 406 s each on 4 vCPUs (AMD EPYC, Intel Xeon).", "vibrations by B3LYP-D4 in C-PCM water, in PySCF, 3 runs (13 to 14 atoms): 195 to 246 s each on 16 vCPUs (AMD EPYC).", "a search of outer waters by a learned potential (OrbMol-v2, with a cheap continuum), 3 runs (49 to 50 atoms): 786 to 1,217 s each on 32 vCPUs (AMD EPYC, Intel Xeon).", "relaxation with outer waters by B3LYP-D4 in C-PCM water, in PySCF, 6 runs (49 to 50 atoms): 741 to 1,922 s each on 16 vCPUs (AMD EPYC, Intel Xeon).", "a search of outer waters by a learned potential (OrbMol-v2, with a cheap continuum), with a closed-shell stand-in for the centre, 3 runs (49 to 50 atoms): 999 to 1,366 s each on 32 vCPUs (AMD EPYC, Intel Xeon).", "def2-TZVPD single points in PySCF, in three functionals in SMD water, 3 runs (49 to 50 atoms): 986 to 1,618 s each on 16 vCPUs (AMD EPYC).", "vibrations with outer waters by B3LYP-D4 in C-PCM water, in PySCF, 5 runs (49 to 50 atoms): 1,491 to 2,158 s each on 32 vCPUs (AMD EPYC, Intel Xeon).", "relaxation by B3LYP-D4 in C-PCM water, in PySCF (2 atoms): 17 s on 4 vCPUs (AMD EPYC)."]}